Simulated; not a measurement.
{"subject": "Diffusion of Ta along the coincidence interface of Rh(111) with Ta-terminated WC-type TaN(0001)", "series": ["Solutes and the host's own atoms diffusing along the coincidence interface of Rh(111) with Ta-terminated WC-type TaN(0001), in which the moving element changes", "Diffusion of Ta along interfaces of Rh (fcc), in which the liner or cap changes"], "method": "Plane-wave PAW r²SCAN, at a cutoff of 510 eV, with no spin–orbit coupling, zero-point energy, tunnelling or entropy. The periodic cell has 187 sites and one defect, 10.7 Å from its images. Its size is fixed, as are the atoms at its second interface, 13.3 Å away through the Rh and 10.9 Å on the other side. The perfect crystal's cell has 108 sites, and meshes that are about as dense. A learned potential proposed the defect's forms and the hops between them, some of several atoms at once, from 4.5 Å into the Rh, where heights are negative, to 1.0 Å beyond the interface. The guest wasn't tried on the sites of the TaN or inside that, where it may lie lower. An optimiser of ours then relaxed on r²SCAN's forces the forms that might be lowest, and the forms and saddles of the lowest routes, aiming at 0.03 eV/Å, on 4 k-points and with a Gaussian smearing of 0.25 eV. Those runs had no spin. It passed by those of the host's hops that the potential, corrected by the case's DFT results, put about 0.3 eV or more under their route's top. Hops in which atoms pass from site to site in a ring round the cell were left out. Each relaxed hop was traced from end to end, in steps that move no atom by more than about 1 Å, so a short one may have no points but its ends and its top. No frequencies were calculated. Each energy is a single point on 25 k-points, with a search for lower electronic states, extrapolated from a smearing of 0.15 eV. There the program solves a few k-points and interpolates to the rest, and the search's trials take a coarser mesh. The other methods are such single points on r²SCAN's deciding structures, on 25 k-points, scaled to their own volume of Rh: PBEsol (480 eV, lengths × 0.9943) and RPBE (480 eV, lengths × 1.0142). Lengths, charges and moments are r²SCAN's. A route is a chain of hops that carries Ta on without end, at least partly along the named direction, and its migration barrier is its highest point over that defect's lowest form. A guest and its vacancy or extra atom travel together, within about half the cell's width, so routes on which they part are left out. Each activation energy counts from the lowest state in its own cell, so where the interface binds the mover it can have a higher one than the crystal and still carry more. An activation energy adds the cost of forming that defect from the lowest state of Ta in the same cell, with the host's atoms taken from or given to the perfect crystal.", "known_errors": "In random cases without a gap, a second search, twice as hard and on another potential, changed the easiest direction's value by 0.03 eV on average (2% of the mean value), and by over 0.1 eV in 4 of 32, and the other direction's by 0.02 eV on average (1% of the mean value), and by over 0.1 eV in 3 of 32. In tests, mostly of metals' grain boundaries, a new search in a cell of about twice the area changed the easiest direction's value by 0.15 eV on average (8% of the mean value), and by over 0.1 eV in 7 of 12, and the other direction's by 0.13 eV on average (6% of the mean value), and by over 0.1 eV in 3 of 11. One ordered boundary or interface at 0 K isn't a real one, which is more disordered and has many routes.", "lab_check": "This sort missed its lab check, of activation energies along wires' interfaces. Differences between liners or caps were off by 0.39 eV, or 128% of their measured size. Real liners and caps are often amorphous, and ours are crystals.", "clean_interface": {"method": "r²SCAN", "surface_cells_of_wire_and_partner": [16, 13], "angle_between_their_shortest_lattice_vectors_deg": 13.9, "wire_strain_percent": 0, "partner_principal_strains_percent": [1.5, 1.5], "wire_thickness_A": 13.3, "partner_thickness_A": 10.9, "wire_atoms_in_a_full_layer": 16, "wire_atoms_added_at_the_interface": 0, "wires_outer_layers": [{"atoms": 16, "spacing_from_the_partners_first_layer_A": 2.23}], "pairs_across_the_interface": {"Rh-N": {"shortest_A": 3.6}, "Rh-Ta": {"shortest_A": 2.46, "within_3.74_A": {"pairs_per_nm2": 54.0, "mean_A": 2.97}}}, "work_of_separation_J_m2": 5.8, "work_of_parting_one_layer_within_the_wire_J_m2": 3.48, "found_by": "learned potentials' searches over translations and the number of the wire's atoms, with the lowest forms relaxed in r²SCAN. The orientation and termination were chosen, and the interface was kept sharp."}, "in_the_perfect_crystal": [{"defect": "Ta on a site", "searched": {"PET-MAD": {"starts": 5, "forms": 1}, "r²SCAN": {"forms": 1}}, "forms": [{"form": "A", "Ta": {"neighbours_A": {"Rh": [2.69, 2.69, 2.69, 2.69, 2.69, 2.69, 2.69, 2.69, 2.69, 2.69, 2.69, 2.69]}, "next_atom_beyond_those_A": 3.8, "Voronoi_volume_A3": 13.7, "from_the_nearest_Rh_site_A": 0.0, "Bader_charge_e": 1.63}, "over_the_lowest_form_eV": {"r²SCAN": 0.0}}], "lowest_form_over_the_lowest_state_of_Ta_here_eV": {"r²SCAN": 0.0, "PBEsol": 0.0, "RPBE": 0.0}}, {"defect": "Ta in place of Rh, with one Rh vacancy", "searched": {"PET-MAD": {"starts": 20, "forms": 7, "paths": 21}, "r²SCAN": {"forms": 5, "paths": 2, "further_tops_looked_at": 3}}, "forms": [{"form": "A", "Ta": {"neighbours_A": {"Rh": [2.67, 2.67, 2.67, 2.67, 2.69, 2.69, 2.7, 2.7, 2.7, 2.71, 2.71, 2.74]}, "next_atom_beyond_those_A": 3.77, "Voronoi_volume_A3": 13.8, "from_the_nearest_Rh_site_A": 0.05, "Bader_charge_e": 1.63}, "emptiest_Rh_site_before_it_was_emptied": {"neighbours_A": {"Rh": [2.69, 2.69, 2.69, 2.69, 2.69, 2.69, 2.69, 2.69, 2.69, 2.69, 2.69, 2.69]}, "next_atom_beyond_those_A": 3.8, "Voronoi_volume_A3": 13.7}, "nearest_atom_to_that_site_now_A": 2.63, "Ta_to_that_A": 5.33, "over_the_lowest_form_eV": {"r²SCAN": 0.0}}, {"form": "B", "Ta": {"neighbours_A": {"Rh": [2.69, 2.69, 2.69, 2.69, 2.69, 2.69, 2.69, 2.69, 2.69, 2.69, 2.69, 2.69]}, "next_atom_beyond_those_A": 3.8, "Voronoi_volume_A3": 13.8, "from_the_nearest_Rh_site_A": 0.0, "Bader_charge_e": 1.63}, "emptiest_Rh_site_before_it_was_emptied": {"neighbours_A": {"Rh": [2.69, 2.69, 2.69, 2.69, 2.69, 2.69, 2.69, 2.69, 2.69, 2.69, 2.69, 2.69]}, "next_atom_beyond_those_A": 3.8, "Voronoi_volume_A3": 13.7}, "nearest_atom_to_that_site_now_A": 2.62, "Ta_to_that_A": 7.11, "over_the_lowest_form_eV": {"r²SCAN": 0.07}}, {"form": "C", "Ta": {"neighbours_A": {"Rh": [2.63, 2.63, 2.63, 2.63, 2.69, 2.69, 2.72, 2.72, 2.72, 2.72, 2.74]}, "next_atom_beyond_those_A": 3.7, "Voronoi_volume_A3": 14.8, "from_the_nearest_Rh_site_A": 0.08, "Bader_charge_e": 1.62}, "emptiest_Rh_site_before_it_was_emptied": {"neighbours_A": {"Rh": [2.69, 2.69, 2.69, 2.69, 2.69, 2.69, 2.69, 2.69, 2.69, 2.69, 2.69, 2.69]}, "next_atom_beyond_those_A": 3.8, "Voronoi_volume_A3": 13.7}, "nearest_atom_to_that_site_now_A": 2.6, "Ta_to_that_A": 2.6, "over_the_lowest_form_eV": {"r²SCAN": 0.15}}, {"form": "D", "Ta": {"neighbours_A": {"Rh": [2.68, 2.68, 2.68, 2.68, 2.69, 2.69, 2.69, 2.69, 2.69, 2.69, 2.71, 2.71]}, "next_atom_beyond_those_A": 3.79, "Voronoi_volume_A3": 13.8, "from_the_nearest_Rh_site_A": 0.0, "Bader_charge_e": 1.62}, "emptiest_Rh_site_before_it_was_emptied": {"neighbours_A": {"Rh": [2.69, 2.69, 2.69, 2.69, 2.69, 2.69, 2.69, 2.69, 2.69, 2.69, 2.69, 2.69]}, "next_atom_beyond_those_A": 3.8, "Voronoi_volume_A3": 13.7}, "nearest_atom_to_that_site_now_A": 2.64, "Ta_to_that_A": 4.65, "over_the_lowest_form_eV": {"r²SCAN": 0.18}}], "lowest_form_over_the_lowest_state_of_Ta_here_eV": {"r²SCAN": 1.7, "PBEsol": 1.94, "RPBE": 1.6}, "main_hops": [{"hop": 1, "between_forms": ["C", "C"], "atoms_that_move_A": [["Ta", 2.52]], "Ta_at_the_top": {"neighbours_A": {"Rh": [2.45, 2.45, 2.45, 2.45, 2.92, 2.92, 2.92, 2.93]}, "next_atom_beyond_those_A": 3.53, "Voronoi_volume_A3": 17.2, "Bader_charge_e": 1.61}, "top_over_its_two_ends_eV": {"r²SCAN": [1.72, 1.72]}, "top_over_the_lowest_form_eV": {"r²SCAN": 1.88}}, {"hop": 2, "between_forms": ["C", "D"], "atoms_that_move_A": [["Rh", 2.62]], "Rh_at_the_top": {"neighbours_A": {"Rh": [2.46, 2.47, 2.47, 2.47, 2.88, 2.89, 2.9, 2.93]}, "next_atom_beyond_those_A": 3.48, "Voronoi_volume_A3": 17.2, "Bader_charge_e": 0.06}, "top_over_its_two_ends_eV": {"r²SCAN": [1.86, 1.83]}, "top_over_the_lowest_form_eV": {"r²SCAN": 2.01}}], "lowest_route_in_any_direction": {"hops_in_a_repeat": 7, "repeat_A": 2.69, "highest_hop": 2, "migration_barrier_eV": {"r²SCAN": 2.01, "PBEsol": 2.12, "RPBE": 1.86}}}, {"defect": "Ta as an interstitial, or on a site beside an interstitial Rh atom", "not_calculated": "The learned potential put this defect's forms, and any routes that it found, over 1 eV above another's."}], "at_the_interface": [{"defect": "Ta on a site", "searched": {"PET-MAD": {"starts": 28, "forms": 12}, "r²SCAN": {"forms": 6}}, "forms": [{"form": "A", "Ta": {"height_A": -3.33, "neighbours_A": {"Rh": [2.67, 2.67, 2.67, 2.68, 2.68, 2.68, 2.71, 2.71, 2.71, 2.75, 2.75, 2.75]}, "next_atom_beyond_those_A": 3.83, "Voronoi_volume_A3": 13.9, "from_the_nearest_Rh_site_A": 0.05, "Bader_charge_e": 1.59}, "over_the_lowest_form_eV": {"r²SCAN": 0.0}}, {"form": "B", "Ta": {"height_A": -3.31, "neighbours_A": {"Rh": [2.64, 2.66, 2.68, 2.69, 2.69, 2.71, 2.71, 2.72, 2.73, 2.74, 2.77, 2.81]}, "next_atom_beyond_those_A": 3.74, "Voronoi_volume_A3": 14.1, "from_the_nearest_Rh_site_A": 0.02, "Bader_charge_e": 1.58}, "over_the_lowest_form_eV": {"r²SCAN": 0.04}}, {"form": "C", "Ta": {"height_A": -3.34, "neighbours_A": {"Rh": [2.66, 2.67, 2.67, 2.67, 2.67, 2.68, 2.72, 2.72, 2.73, 2.73, 2.74, 2.8]}, "next_atom_beyond_those_A": 3.66, "Voronoi_volume_A3": 14.0, "from_the_nearest_Rh_site_A": 0.03, "Bader_charge_e": 1.59}, "over_the_lowest_form_eV": {"r²SCAN": 0.09}}], "lowest_form_over_the_lowest_state_of_Ta_here_eV": {"r²SCAN": 0.0, "PBEsol": 0.0, "RPBE": 0.0}}, {"defect": "Ta in place of Rh, with one Rh vacancy", "searched": {"PET-MAD": {"starts": 292, "forms": 293, "paths": 530}, "r²SCAN": {"forms": 36, "paths": 21, "further_tops_looked_at": 22}}, "forms": [{"form": "A", "Ta": {"height_A": -3.35, "neighbours_A": {"Rh": [2.64, 2.65, 2.67, 2.68, 2.69, 2.72, 2.72, 2.72, 2.73, 2.74, 2.78, 2.83]}, "next_atom_beyond_those_A": 3.73, "Voronoi_volume_A3": 14.1, "from_the_nearest_Rh_site_A": 0.04, "Bader_charge_e": 1.61}, "emptiest_Rh_site_before_it_was_emptied": {"height_A": -3.44, "neighbours_A": {"Rh": [2.63, 2.63, 2.66, 2.67, 2.68, 2.68, 2.69, 2.7, 2.71, 2.71, 2.73, 2.76]}, "next_atom_beyond_those_A": 3.74, "Voronoi_volume_A3": 13.7}, "nearest_atom_to_that_site_now_A": 2.49, "Ta_to_that_A": 5.35, "over_the_lowest_form_eV": {"r²SCAN": 0.0}}, {"form": "B", "Ta": {"height_A": -3.27, "neighbours_A": {"Rh": [2.62, 2.64, 2.64, 2.67, 2.69, 2.72, 2.72, 2.72, 2.75, 2.76, 2.78]}, "next_atom_beyond_those_A": 3.62, "Voronoi_volume_A3": 15.1, "from_the_nearest_Rh_site_A": 0.14, "Bader_charge_e": 1.59}, "emptiest_Rh_site_before_it_was_emptied": {"height_A": -1.27, "neighbours_A": {"Ta": [2.46], "Rh": [2.62, 2.63, 2.64, 2.66, 2.66, 2.68, 2.7, 2.71, 2.72]}, "next_atom_beyond_those_A": 3.44, "Voronoi_volume_A3": 14.2}, "nearest_atom_to_that_site_now_A": 2.29, "Ta_to_that_A": 2.54, "over_the_lowest_form_eV": {"r²SCAN": 0.1}}, {"form": "C", "Ta": {"height_A": -3.29, "neighbours_A": {"Rh": [2.65, 2.68, 2.68, 2.69, 2.71, 2.71, 2.71, 2.72, 2.72, 2.74, 2.77, 2.79]}, "next_atom_beyond_those_A": 3.69, "Voronoi_volume_A3": 14.1, "from_the_nearest_Rh_site_A": 0.09, "Bader_charge_e": 1.58}, "emptiest_Rh_site_before_it_was_emptied": {"height_A": -1.27, "neighbours_A": {"Ta": [2.46], "Rh": [2.62, 2.63, 2.64, 2.66, 2.66, 2.68, 2.7, 2.71, 2.72]}, "next_atom_beyond_those_A": 3.44, "Voronoi_volume_A3": 14.2}, "nearest_atom_to_that_site_now_A": 2.29, "Ta_to_that_A": 4.55, "over_the_lowest_form_eV": {"r²SCAN": 0.13}}, {"form": "D", "Ta": {"height_A": -3.35, "neighbours_A": {"Rh": [2.64, 2.67, 2.67, 2.68, 2.68, 2.69, 2.7, 2.71, 2.71, 2.72, 2.77, 2.84]}, "next_atom_beyond_those_A": 3.73, "Voronoi_volume_A3": 14.0, "from_the_nearest_Rh_site_A": 0.06, "Bader_charge_e": 1.59}, "emptiest_Rh_site_before_it_was_emptied": {"height_A": -3.38, "neighbours_A": {"Rh": [2.65, 2.66, 2.67, 2.68, 2.68, 2.69, 2.69, 2.7, 2.7, 2.73, 2.79, 2.86]}, "next_atom_beyond_those_A": 3.75, "Voronoi_volume_A3": 14.0}, "nearest_atom_to_that_site_now_A": 2.57, "Ta_to_that_A": 4.7, "over_the_lowest_form_eV": {"r²SCAN": 0.43}}, {"form": "E", "Ta": {"height_A": -3.33, "neighbours_A": {"Rh": [2.64, 2.64, 2.66, 2.69, 2.7, 2.71, 2.71, 2.71, 2.72, 2.73, 2.78]}, "next_atom_beyond_those_A": 3.67, "Voronoi_volume_A3": 15.1, "from_the_nearest_Rh_site_A": 0.05, "Bader_charge_e": 1.58}, "emptiest_Rh_site_before_it_was_emptied": {"height_A": -3.38, "neighbours_A": {"Rh": [2.65, 2.66, 2.67, 2.68, 2.68, 2.69, 2.69, 2.7, 2.7, 2.73, 2.79, 2.86]}, "next_atom_beyond_those_A": 3.75, "Voronoi_volume_A3": 14.0}, "nearest_atom_to_that_site_now_A": 2.57, "Ta_to_that_A": 2.66, "over_the_lowest_form_eV": {"r²SCAN": 0.43}}, {"form": "F", "Ta": {"height_A": -3.36, "neighbours_A": {"Rh": [2.64, 2.64, 2.65, 2.65, 2.67, 2.69, 2.7, 2.72, 2.74, 2.78, 2.89]}, "next_atom_beyond_those_A": 3.71, "Voronoi_volume_A3": 15.1, "from_the_nearest_Rh_site_A": 0.07, "Bader_charge_e": 1.58}, "emptiest_Rh_site_before_it_was_emptied": {"height_A": -3.38, "neighbours_A": {"Rh": [2.66, 2.66, 2.66, 2.68, 2.68, 2.68, 2.69, 2.69, 2.69, 2.76, 2.76, 2.76]}, "next_atom_beyond_those_A": 3.8, "Voronoi_volume_A3": 13.9}, "nearest_atom_to_that_site_now_A": 2.59, "Ta_to_that_A": 2.62, "over_the_lowest_form_eV": {"r²SCAN": 0.53}}], "lowest_form_over_the_lowest_state_of_Ta_here_eV": {"r²SCAN": 1.23, "PBEsol": 1.46, "RPBE": 1.19}, "main_hops": [{"hop": 1, "between_forms": ["one that isn't listed", "one that isn't listed"], "atoms_that_move_A": [["Ta", 2.6]], "Ta_at_the_top": {"height_A": -3.47, "neighbours_A": {"Rh": [2.44, 2.45, 2.53, 2.54, 2.77, 2.79, 2.83, 2.83]}, "next_atom_beyond_those_A": 3.46, "Voronoi_volume_A3": 16.9, "Bader_charge_e": 1.57}, "top_over_the_lowest_form_eV": {"r²SCAN": 1.94}}, {"hop": 2, "between_forms": ["one that isn't listed", "one that isn't listed"], "atoms_that_move_A": [["Ta", 2.5]], "Ta_at_the_top": {"height_A": -3.34, "neighbours_A": {"Rh": [2.47, 2.5, 2.5, 2.52]}, "next_atom_beyond_those_A": 2.88, "Voronoi_volume_A3": 17.3, "Bader_charge_e": 1.56}, "top_over_the_lowest_form_eV": {"r²SCAN": 1.94}}, {"hop": 3, "between_forms": ["E", "F"], "atoms_that_move_A": [["Ta", 2.59]], "Ta_at_the_top": {"height_A": -3.39, "neighbours_A": {"Rh": [2.45, 2.46, 2.48, 2.54, 2.84, 2.85, 2.9, 3.0]}, "next_atom_beyond_those_A": 3.46, "Voronoi_volume_A3": 17.3, "Bader_charge_e": 1.56}, "top_over_its_two_ends_eV": {"r²SCAN": [1.56, 1.46]}, "top_over_the_lowest_form_eV": {"r²SCAN": 1.99}}, {"hop": 4, "between_forms": ["D", "F"], "atoms_that_move_A": [["Rh", 2.66]], "Rh_at_the_top": {"height_A": -3.35, "neighbours_A": {"Rh": [2.46, 2.48, 2.49, 2.54, 2.82, 2.84, 2.87, 3.01]}, "next_atom_beyond_those_A": 3.42, "Voronoi_volume_A3": 17.3, "Bader_charge_e": 0.02}, "top_over_its_two_ends_eV": {"r²SCAN": [1.59, 1.49]}, "top_over_the_lowest_form_eV": {"r²SCAN": 2.02}}], "lowest_route_along_[-101]": {"hops_in_a_repeat": 38, "repeat_A": {"[-101]": 5.38, "[1-21]": 9.3}, "highest_hop": 4, "migration_barrier_eV": {"r²SCAN": 2.02, "PBEsol": 2.12, "RPBE": 1.84}}, "lowest_route_along_[1-21]": {"hops_in_a_repeat": 38, "repeat_A": {"[-101]": 5.38, "[1-21]": 9.3}, "highest_hop": 4, "migration_barrier_eV": {"r²SCAN": 2.02, "PBEsol": 2.12, "RPBE": 1.84}}}, {"defect": "Ta as an interstitial, or on a site beside an interstitial Rh atom", "not_calculated": "The learned potential put this defect's forms, and any routes that it found, over 1 eV above another's."}], "result": {"in the perfect crystal": {"carried_in_r²SCAN_by": "Ta in place of Rh, with one Rh vacancy", "activation_energy_eV": {"r²SCAN": 3.71, "PBEsol": 4.05, "RPBE": 3.45}}, "along [-101]": {"carried_in_r²SCAN_by": "Ta in place of Rh, with one Rh vacancy", "activation_energy_eV": {"r²SCAN": 3.25, "PBEsol": 3.57, "RPBE": 3.03}}, "along [1-21]": {"carried_in_r²SCAN_by": "Ta in place of Rh, with one Rh vacancy", "activation_energy_eV": {"r²SCAN": 3.25, "PBEsol": 3.57, "RPBE": 3.03}}, "segregation_energy_eV_negative_if_bound": {"r²SCAN": 0.2, "PBEsol": 0.14, "RPBE": 0.15}, "easiest_top_over_the_lowest_state_in_the_perfect_crystal_eV": {"r²SCAN": 3.45, "PBEsol": 3.71, "RPBE": 3.18}, "easiest_direction_less_the_perfect_crystal_eV": {"r²SCAN": -0.46, "PBEsol": -0.48, "RPBE": -0.42}, "agreement": "The methods agree on the sign. In r²SCAN, PBEsol and RPBE the activation energy is lower along the interface. They span 0.06 eV, or 12% of the largest.", "with_the_segregation_energy_counted": {"about": "That difference plus the segregation energy is the change in the activation energy of the flux of Ta, while it's dilute and in equilibrium with the perfect crystal. A strongly bound one soon fills its sites, and then gains less.", "easiest_direction_less_the_perfect_crystal_eV": {"r²SCAN": -0.26, "PBEsol": -0.34, "RPBE": -0.27}, "agreement": "The methods agree on the sign. In r²SCAN, PBEsol and RPBE that flux has a lower activation energy along the interface. They span 0.08 eV, or 24% of the largest."}, "log10_rates": {"about": "The common logarithm of (kT/h) exp(−E/kT), per second, with that activation energy as E. The prefactor is assumed, and entropies and correlation are left out, so it may be off by a few powers of ten.", "at_100_C": {"easiest direction": {"r²SCAN": -31.0, "PBEsol": -35.3, "RPBE": -28.0, "spread": 7.3}, "perfect crystal": {"r²SCAN": -37.2, "PBEsol": -41.8, "RPBE": -33.7, "spread": 8.1}}, "at_400_C": {"easiest direction": {"r²SCAN": -11.2, "PBEsol": -13.6, "RPBE": -9.5, "spread": 4.1}, "perfect crystal": {"r²SCAN": -14.6, "PBEsol": -17.2, "RPBE": -12.7, "spread": 4.5}}}}, "structures": {"of": "Ta in place of Rh, with one Rh vacancy, at the interface, relaxed in r²SCAN", "cell_A": [[10.7495, 0.0, 0.0], [-5.3747, 9.3093, 0.0], [-5.3747, 3.1031, 24.1894]], "interface_at_z_A": 12.09, "symbols": "N N N N N N N N N N N N N Ta Ta Ta Ta Ta Ta Ta Ta Ta Ta Ta Ta Ta Rh Rh Rh Rh Rh Rh Rh Rh Rh Rh Rh Rh Rh Rh Rh Rh Ta Ta Ta Ta Ta Ta Ta Ta Ta Ta Ta Ta Ta N N N N N N N N N N N N N Ta Ta Ta Ta Ta Ta Ta Ta Ta Ta Ta Ta Ta N N N N N N N N N N N N N Ta Ta Ta Ta Ta Ta Ta Ta Ta Ta Ta Ta Ta Rh Rh Rh Rh Rh Rh Rh Rh Rh Rh Rh Rh Rh Rh Rh Rh Rh Rh Rh Rh Rh Rh Rh Rh Rh Rh Rh Rh Rh Rh Rh Rh Rh Rh Rh Rh Rh Rh Rh Rh Rh Rh Rh Rh Rh Rh Rh Rh Rh Rh Rh Rh Rh Rh Rh Rh Rh Rh Rh Rh Rh Rh Rh Rh Rh Rh Rh Rh Rh Rh Rh Rh Rh Rh Rh Rh Rh Rh Ta", "lowest_form_A": [[-4.19, 4.28, 20.4], [-6.25, 6.43, 20.37], [3.67, 3.55, 20.37], [2.47, 8.57, 20.37], [1.62, 5.72, 20.35], [0.8, 2.88, 20.37], [0.4, 10.71, 20.4], [-0.43, 7.85, 20.37], [-1.28, 5.03, 20.37], [-7.46, 11.48, 20.4], [-2.5, 10.01, 20.39], [-3.35, 7.15, 20.39], [-5.4, 9.31, 20.39], [-2.53, 3.9, 21.87], [-4.65, 5.93, 21.86], [5.28, 3.03, 21.87], [-6.62, 8.07, 21.86], [3.23, 5.2, 21.83], [-2.97, 11.68, 21.86], [-8.63, 10.22, 21.87], [1.27, 7.37, 21.83], [0.37, 4.59, 21.83], [-5.81, 11.04, 21.86], [-0.8, 9.49, 21.86], [-1.66, 6.72, 21.86], [-3.75, 8.82, 21.84], [0.38, 0.38, 0.05], [-6.38, 5.85, 24.04], [-7.96, 8.1, 24.03], [-3.88, 7.31, 0.05], [3.0, 0.16, 0.05], [-3.61, 5.72, 24.09], [-5.05, 8.05, 24.04], [-6.5, 10.25, 24.09], [0.36, 3.27, 24.04], [-1.03, 5.54, 24.03], [-2.44, 8.08, 24.04], [-3.77, 10.33, 24.04], [3.1, 3.51, 24.03], [1.62, 5.72, 23.97], [0.14, 8.04, 24.04], [-1.14, 10.49, 24.09], [-2.53, 3.87, 13.13], [-4.64, 5.91, 13.2], [5.27, 3.04, 13.2], [-6.62, 8.06, 13.21], [3.24, 5.2, 13.25], [2.41, 2.36, 13.21], [2.1, 10.21, 13.18], [1.27, 7.36, 13.25], [0.37, 4.57, 13.24], [-0.44, 1.7, 13.2], [-0.82, 9.47, 13.22], [-1.67, 6.69, 13.2], [-3.75, 8.8, 13.22], [-4.18, 4.27, 14.65], [4.5, 6.42, 14.7], [3.67, 3.55, 14.7], [2.47, 8.57, 14.69], [1.62, 5.71, 14.72], [0.8, 2.86, 14.69], [0.39, 10.7, 14.66], [-0.43, 7.84, 14.7], [-1.28, 5.01, 14.68], [-2.09, 2.15, 14.65], [-2.5, 10.0, 14.67], [-3.35, 7.14, 14.66], [-5.4, 9.3, 14.67], [-2.52, 3.8, 16.07], [-4.59, 5.94, 16.09], [5.34, 3.08, 16.09], [-6.64, 8.1, 16.1], [3.27, 5.23, 16.11], [2.45, 2.36, 16.1], [2.04, 10.25, 16.08], [1.21, 7.38, 16.11], [0.38, 4.52, 16.1], [-5.82, 10.97, 16.09], [-0.85, 9.52, 16.1], [-1.69, 6.66, 16.09], [-3.75, 8.81, 16.09], [-4.17, 4.28, 17.53], [-6.23, 6.43, 17.53], [3.69, 3.55, 17.53], [2.46, 8.59, 17.53], [1.62, 5.71, 17.53], [0.79, 2.85, 17.53], [0.39, 10.72, 17.53], [-0.45, 7.86, 17.53], [-1.28, 5.0, 17.53], [-7.48, 11.45, 17.52], [-2.51, 10.01, 17.53], [-3.34, 7.14, 17.53], [-5.4, 9.3, 17.53], [-2.52, 3.81, 18.97], [-4.59, 5.95, 18.97], [5.34, 3.08, 18.98], [-6.64, 8.11, 18.97], [3.28, 5.23, 18.96], [-2.92, 11.68, 18.97], [-8.7, 10.26, 18.98], [1.22, 7.39, 18.96], [0.38, 4.53, 18.96], [-5.82, 10.98, 18.97], [-0.85, 9.53, 18.97], [-1.69, 6.67, 18.97], [-3.75, 8.82, 18.97], [-3.76, 8.83, 2.24], [0.29, 1.9, 2.17], [-1.1, 4.2, 2.13], [-2.46, 6.5, 2.17], [-1.01, 8.8, 2.18], [3.0, 1.8, 2.18], [1.64, 4.17, 2.13], [0.28, 6.5, 2.12], [1.67, 8.85, 2.14], [5.69, 1.82, 2.13], [4.31, 4.13, 2.14], [2.96, 6.52, 2.14], [4.33, 8.89, 2.17], [8.35, 1.88, 2.14], [6.97, 4.16, 2.13], [5.6, 6.49, 2.18], [-2.4, 8.03, 4.35], [1.63, 1.09, 4.38], [0.27, 3.44, 4.31], [-1.06, 5.74, 4.34], [0.3, 8.05, 4.34], [4.32, 1.06, 4.35], [2.96, 3.4, 4.34], [1.63, 5.73, 4.33], [2.97, 8.06, 4.36], [7.02, 1.08, 4.34], [5.66, 3.4, 4.3], [4.29, 5.73, 4.35], [-5.1, 8.06, 4.39], [-1.06, 1.1, 4.36], [-2.41, 3.42, 4.33], [-3.77, 5.73, 4.34], [-1.04, 7.31, 6.54], [-2.41, 9.64, 6.55], [1.61, 2.64, 6.56], [0.29, 4.96, 6.54], [1.63, 7.29, 6.56], [0.3, 9.63, 6.53], [4.29, 2.64, 6.52], [2.96, 4.97, 6.56], [4.31, 7.27, 6.56], [2.97, 9.64, 6.58], [7.01, 2.64, 6.51], [5.66, 4.95, 6.51], [-3.74, 7.29, 6.54], [-5.12, 9.62, 6.56], [-1.08, 2.64, 6.54], [-2.38, 4.97, 6.52], [0.28, 6.53, 8.77], [-1.08, 8.9, 8.74], [1.63, 4.18, 8.76], [2.97, 6.52, 8.77], [1.6, 8.85, 8.72], [5.66, 1.9, 8.67], [4.33, 4.22, 8.72], [-5.04, 6.51, 8.74], [4.33, 8.79, 8.73], [10.94, 1.82, 8.74], [-3.7, 4.22, 8.64], [-2.37, 6.55, 8.72], [-3.75, 8.85, 8.74], [-1.03, 4.19, 8.69], [1.63, 5.73, 11.12], [0.18, 8.04, 11.04], [-1.08, 10.52, 10.99], [3.06, 3.54, 11.04], [4.34, 5.83, 11.02], [2.82, 8.08, 11.02], [1.58, 10.42, 10.77], [5.76, 3.48, 10.84], [-3.6, 5.71, 10.95], [-5.05, 8.03, 11.04], [-6.55, 10.3, 10.94], [-2.36, 3.22, 10.69], [-1.0, 5.59, 11.02], [-2.4, 8.11, 11.02], [-3.8, 10.36, 11.02], [0.33, 3.31, 11.01], [2.92, 1.88, 8.74]], "top_of_the_easiest_route_A": [[-4.19, 4.28, 20.4], [-6.25, 6.43, 20.37], [3.67, 3.55, 20.37], [2.47, 8.57, 20.37], [1.62, 5.72, 20.35], [0.8, 2.88, 20.37], [0.4, 10.71, 20.4], [-0.43, 7.85, 20.37], [-1.28, 5.03, 20.37], [-7.46, 11.48, 20.4], [-2.5, 10.01, 20.39], [-3.35, 7.15, 20.39], [-5.4, 9.31, 20.39], [-2.53, 3.9, 21.87], [-4.65, 5.93, 21.86], [5.28, 3.03, 21.87], [-6.62, 8.07, 21.86], [3.23, 5.2, 21.83], [-2.97, 11.68, 21.86], [-8.63, 10.22, 21.87], [1.27, 7.37, 21.83], [0.37, 4.59, 21.83], [-5.81, 11.04, 21.86], [-0.8, 9.49, 21.86], [-1.66, 6.72, 21.86], [-3.75, 8.82, 21.84], [0.38, 0.38, 0.05], [-6.38, 5.85, 24.04], [-7.96, 8.1, 24.03], [-3.88, 7.31, 0.05], [3.0, 0.16, 0.05], [-3.61, 5.72, 24.09], [-5.05, 8.05, 24.04], [-6.5, 10.25, 24.09], [0.36, 3.27, 24.04], [-1.03, 5.54, 24.03], [-2.44, 8.08, 24.04], [-3.77, 10.33, 24.04], [3.1, 3.51, 24.03], [1.62, 5.72, 23.97], [0.14, 8.04, 24.04], [-1.14, 10.49, 24.09], [-2.52, 3.87, 13.18], [-4.62, 5.9, 13.14], [5.31, 3.03, 13.21], [-6.58, 8.05, 13.19], [3.26, 5.2, 13.25], [2.42, 2.36, 13.2], [2.13, 10.21, 13.2], [1.3, 7.37, 13.25], [0.38, 4.59, 13.24], [-0.42, 1.72, 13.22], [-0.77, 9.49, 13.23], [-1.66, 6.7, 13.21], [-3.75, 8.82, 13.22], [-4.18, 4.27, 14.66], [4.53, 6.41, 14.68], [3.69, 3.54, 14.7], [2.49, 8.56, 14.7], [1.64, 5.71, 14.72], [0.81, 2.87, 14.7], [0.42, 10.7, 14.68], [-0.42, 7.85, 14.7], [-1.26, 5.02, 14.69], [-2.07, 2.15, 14.67], [-2.49, 10.0, 14.67], [-3.34, 7.14, 14.66], [-5.39, 9.3, 14.67], [-2.51, 3.81, 16.08], [-4.57, 5.95, 16.08], [5.36, 3.08, 16.09], [-6.63, 8.1, 16.09], [3.29, 5.23, 16.1], [2.46, 2.37, 16.1], [2.06, 10.25, 16.09], [1.23, 7.38, 16.11], [0.39, 4.52, 16.1], [-5.81, 10.97, 16.09], [-0.84, 9.53, 16.1], [-1.68, 6.67, 16.09], [-3.74, 8.82, 16.09], [-4.16, 4.28, 17.53], [-6.22, 6.43, 17.53], [3.7, 3.56, 17.54], [2.47, 8.59, 17.54], [1.63, 5.71, 17.54], [0.8, 2.85, 17.53], [0.4, 10.72, 17.54], [-0.44, 7.86, 17.54], [-1.27, 5.0, 17.53], [-7.46, 11.45, 17.53], [-2.5, 10.01, 17.53], [-3.34, 7.14, 17.53], [-5.4, 9.3, 17.53], [-2.51, 3.81, 18.98], [-4.58, 5.95, 18.97], [5.35, 3.08, 18.98], [-6.64, 8.11, 18.97], [3.28, 5.23, 18.96], [-2.92, 11.68, 18.97], [-8.7, 10.26, 18.98], [1.22, 7.39, 18.96], [0.38, 4.53, 18.96], [-5.81, 10.98, 18.97], [-0.85, 9.53, 18.97], [-1.69, 6.67, 18.97], [-3.75, 8.82, 18.97], [-3.77, 8.83, 2.24], [0.28, 1.9, 2.18], [-1.11, 4.2, 2.13], [-2.48, 6.49, 2.16], [-1.03, 8.79, 2.18], [2.99, 1.8, 2.18], [1.62, 4.18, 2.12], [0.26, 6.5, 2.13], [1.64, 8.85, 2.14], [5.66, 1.82, 2.14], [4.29, 4.13, 2.13], [2.94, 6.52, 2.12], [4.31, 8.88, 2.17], [8.34, 1.88, 2.15], [6.95, 4.16, 2.13], [5.58, 6.48, 2.16], [-2.43, 8.03, 4.35], [1.62, 1.08, 4.39], [0.25, 3.44, 4.31], [-1.08, 5.75, 4.35], [0.26, 8.05, 4.36], [4.29, 1.06, 4.36], [2.93, 3.4, 4.34], [1.6, 5.73, 4.33], [2.94, 8.06, 4.34], [6.98, 1.07, 4.33], [5.63, 3.4, 4.3], [4.26, 5.72, 4.34], [-5.14, 8.07, 4.35], [-1.07, 1.1, 4.35], [-2.43, 3.42, 4.32], [-3.8, 5.71, 4.32], [-1.14, 7.3, 6.64], [-2.46, 9.58, 6.64], [1.59, 2.63, 6.56], [0.25, 4.98, 6.56], [1.57, 7.29, 6.56], [0.26, 9.64, 6.53], [4.25, 2.63, 6.53], [2.92, 4.96, 6.56], [4.25, 7.28, 6.53], [2.95, 9.61, 6.52], [6.98, 2.64, 6.48], [5.62, 4.93, 6.5], [-3.84, 7.24, 6.44], [-5.12, 9.6, 6.56], [-1.08, 2.64, 6.51], [-2.42, 4.97, 6.52], [0.2, 6.53, 8.8], [-0.93, 9.0, 8.78], [1.61, 4.18, 8.78], [2.92, 6.53, 8.77], [1.63, 8.87, 8.72], [5.63, 1.98, 8.68], [4.27, 4.2, 8.72], [-5.17, 6.48, 8.67], [4.34, 8.82, 8.71], [8.32, 1.84, 8.65], [-3.71, 4.25, 8.63], [-3.01, 7.7, 8.74], [0.24, 1.82, 8.74], [-1.06, 4.2, 8.69], [1.64, 5.78, 11.12], [0.21, 8.08, 11.05], [-1.09, 10.6, 11.01], [3.06, 3.6, 11.04], [4.33, 5.93, 11.04], [2.82, 8.13, 11.03], [1.52, 10.48, 10.85], [5.75, 3.65, 10.88], [-3.52, 5.85, 10.81], [-5.0, 8.1, 10.96], [-6.53, 10.33, 10.95], [-2.36, 3.38, 10.77], [-0.96, 5.61, 11.03], [-2.34, 8.21, 11.14], [-3.78, 10.4, 10.99], [0.35, 3.34, 11.03], [2.86, 1.81, 8.76]]}, "run_times": ["search for forms and paths on the learned potential PET-MAD, 20 runs (107 to 187 atoms): 2 to 3,156 s each on 8 vCPUs (AMD EPYC, Intel Xeon).", "search for forms and paths on the learned potential PET-MAD, 2 runs (186 to 188 atoms): 4,398 to 10,702 s each on 16 vCPUs (AMD EPYC, Intel Xeon).", "force constants on the learned potential PET-MAD, from which DFT's optimiser starts, 25 runs (186 to 187 atoms): 65 to 442 s each on 8 vCPUs (AMD EPYC, Intel Xeon).", "r²SCAN relaxations of forms, paths and saddles in the DFT code, 29 runs (186 to 187 atoms): 15 to 192 s each on one H100.", "r²SCAN single point, with a search for lower electronic states, in the DFT code, 21 runs (107 to 187 atoms): 35 to 138 s each on one H100.", "PBEsol stresses of the perfect crystal, for its lattice, in the DFT code (1 atoms): 6 s on 16 vCPUs (AMD EPYC).", "PBEsol single point, with a search for lower electronic states, in the DFT code, 8 runs (107 to 187 atoms): 23 to 56 s each on one H100.", "RPBE stresses of the perfect crystal, for its lattice, in the DFT code (1 atoms): 5 s on 16 vCPUs (AMD EPYC).", "RPBE single point, with a search for lower electronic states, in the DFT code, 8 runs (107 to 187 atoms): 23 to 57 s each on one H100.", "r²SCAN single point, with a search for lower electronic states, in the DFT code (187 atoms): 94 s on one H200.", "PBEsol single point, with a search for lower electronic states, in the DFT code, 2 runs (108 to 187 atoms): 21 to 45 s each on one H200.", "RPBE single point, with a search for lower electronic states, in the DFT code, 2 runs (108 to 187 atoms): 22 to 50 s each on one H200.", "r²SCAN relaxations of forms, paths and saddles in the DFT code, 8 runs (107 to 108 atoms): 341 to 831 s each on 8 vCPUs (AMD EPYC 9755, Intel Xeon, Intel Xeon 6975P-C, Intel Xeon Platinum 8488C)."]}